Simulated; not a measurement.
{"formula": "Ca2SiO4", "space_group": "P2_1/m", "property": "Bader charges", "method": {"name": "r²SCAN, with Bader's analysis of the density", "program": "our DFT code", "known_error": "In our tests on over 100 crystals, our DFT code's and VASP's mean charges of an element differed by 0.01 e in the median, and by about 0.3 e at most, in perchlorates, where our DFT code's match a calculation with all the electrons."}, "notes": ["A Bader charge is not an oxidation state: in a salt it's usually smaller, and in an alloy it also counts how the atoms share the space.", "Our own script averages the atoms' charges, and gives any maximum of the density on a bond between two like atoms of a non-metal or metalloid to those atoms.", "The remaining notes are on the crystal's structure and ground state.", "The gap in r²SCAN is typically 20 to 30% too narrow, by our tests."], "structure": {"cell": {"a": 5.308, "b": 6.992, "c": 5.472, "beta": 115.65}, "sites": [["Ca", "2a", 0, 0, 0], ["Ca", "2e", 0.2895, 0.25, 0.649], ["Si", "2e", 0.6474, 0.25, 0.3479], ["O", "2e", 0.3046, 0.25, 0.226], ["O", "2e", 0.7629, 0.25, 0.6823], ["O", "4f", 0.2406, 0.5618, 0.7463]], "relaxed_in": "r²SCAN", "starting_structure": "a calculated one from the Alexandria database"}, "values": {"mean_charges_e": {"Ca": 1.61, "Si": 3.29, "O": -1.63}, "mean_basin_volumes_Å3": {"Ca": 12.1, "Si": 2.8, "O": 16.1}}, "ground_state": {"method": "r²SCAN", "program": "our DFT code", "energy_above_hull_meV_per_atom": 35, "magnetic_order": "none"}, "notes_on_the_results": {"notes": ["The remaining notes are on the crystal's structure and ground state.", "The crystal lies 35 meV per atom above another structure of this formula, a measured one (COD 9014595) in space group Pnma."]}, "run_times": {"this_property": ["Our DFT code, r²SCAN single point with Bader charges (14 atoms, 224 k-points): 19 s on 4 vCPUs (AMD EPYC)."]}}